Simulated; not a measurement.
{"step": "Ru(cyclo[CCHCHCHCHCH])(chd)* → Ru(chd)* + cyclo[CCHCHCHCHCH]*", "abbreviations": {"chd": "1,3-cyclohexadiene, C6H8"}, "face": "RuAl(110)", "about": "Part of a network of reactions for the thermal atomic layer deposition of RuAl on itself. The slab was cut from the crystal at rev-vdW-DF2's lattice (a = 2.993 Å), and is 6.3 Å thick, with its lowest 50% of atoms held and Al and Ru outermost. In rev-vdW-DF2 its surface energy is 42% above that of the lowest face that was tried, (100), at chemical potentials midway between those of the film's equilibria with its two neighbouring solids. In rev-vdW-DF2's tests of this slab with Cl, CO and an adatom, a finer k-mesh than the energies' moved an energy of adsorption by up to 0.007 eV (0.4%), a wider cell (where the site was the same) by 0.01 eV (0.6%), and more held layers by 0.05 eV (2.7%), where the percentages are of those energies' mean size. The clean slab has no moment in rev-vdW-DF2, but r²SCAN+rVV10 has a magnetic state that is 1 meV an atom lower, which isn't used.", "method": "Plane-wave PAW DFT in our DFT code. rev-vdW-DF2 made the structures and vibrations, from starts that learned potentials proposed, and r²SCAN+rVV10, optB88-vdW and RPBE are single points on those structures. optB88-vdW is close kin to rev-vdW-DF2, so their agreement shows little, and RPBE has no dispersion, so it binds large fragments too weakly. A star marks what is adsorbed. Each fragment is alone in its cell on a clean face, where a film that grows is crowded and rough. Energies are electronic, with no zero-point energy unless they say so. The slab is Al56Ru56, with its lowest 56 atoms held, in a cell of 1.77 nm² by 25 Å, with a dipole correction. Its k-mesh is 2×2 shifted for structures and 3×3 shifted for energies, which are extrapolated from a Gaussian smearing of 0.2 eV. Each energy had a search for lower electronic states. rev-vdW-DF2's also tested for a magnet, and the other methods have spin only where it found one. Wavenumbers are with the slab held still, so by the reduced mass the stretch of a bond to one of its atoms is too low, by up to about half where that atom is much the lighter. Reactants and products are each at their lowest found, and apart, from runs that aren't among those timed here. Atoms count as bonded within 1.22 times the sum of their covalent radii plus 0.1 Å, and hollows of different stacking aren't told apart.", "search": "The learned potential PET-MAD began 32 scans, and refined the lowest, which it also tried at 24 other places. Another learned potential climbed from 32 copies of the lowest tops. DFT tried 2 of the lowest paths, and a lower one may exist. Moves between sites and conformers are taken to be faster than the step. One calculator jumped between all these structures, which is the likely cause of any warning on its trajectory's energy.", "known_errors": ["Against 15 barriers of small molecules on Ru, Rh, Ir and NiAl, derived from measurements (three are those of functionals that match molecular beams, one of them RPBE), the mean absolute error was 0.41 eV (46% of the mean size) in rev-vdW-DF2, 0.50 (55%) in r²SCAN+rVV10, 0.35 (39%) in optB88-vdW and 0.16 (18%) in RPBE. On average rev-vdW-DF2 put the 7 from the gas 0.56 eV (77%) too low, the 5 splittings on the surface 0.29 eV (31%) too low and the 3 recombinations 0.28 eV (22%) too high. In rev-vdW-DF2, 29 differences between them of over 0.2 eV (0.87 on average) were 58% off, and 86% had the right sign. So rev-vdW-DF2 missed our pass mark (0.2 eV and 25%, with differences under 50% off and 85% right in sign). RPBE met it. Trends between faces are barely tested. No measured case had a halogen, a precursor or a large ligand, or was on Mo or a silicide.", "In all 26 whole reactions that were checked against tabulated enthalpies (of metal halides, carbonyls and RuO₄), all four methods put the way from the gaseous precursor to the film too far uphill, by a mean 1.6 to 1.9 eV a molecule (47% to 57% of the mean size). Their spread doesn't show this error, and how it's shared among the steps is unknown.", "A random 162 steps were searched again on PET-MAD alone, about three times as hard and from another seed. In rev-vdW-DF2 its top was over 0.1 eV lower (about 14% of a typical barrier) in 24, and that much higher in 11. Only 10 of the lower ones were converged saddles that lead to the products, and those were at most 0.5 eV lower.", "As a test of the program alone, VASP made r²SCAN+rVV10 single points on the same structures for 1099 steps of smaller fragments without spin. Its barriers differed from our DFT code's by a mean 0.004 eV (0.6% of their mean size), and by at most 0.03."], "outcome": "The top is a saddle that was converged on DFT's forces, with a negative curvature along its mode. DFT relaxations from its two sides gave the structures before and after it. Those could stop at 0.05 eV/Å, so either may be a shelf and no true minimum.", "top_above_the_reactants_eV": {"r²SCAN+rVV10": 1.37, "optB88-vdW": 1.29, "RPBE": 1.21}, "reaction_energy_eV": {"rev-vdW-DF2": 0.4, "r²SCAN+rVV10": 0.39, "optB88-vdW": 0.45, "RPBE": 0.32, "range": "0.13 eV, 33% of their mean size (0.06 eV without RPBE)", "signs": "agree"}, "rates": {"about": "By transition-state theory, at kT/h over the highest in free energy of the top and the two sides, with no tunnelling, diffusion or count of equivalent paths. Where two fragments meet, a constant is per site, and is to be multiplied by both coverages. The adsorbate's atoms vibrate harmonically on a rigid slab, with imaginary modes and those under 50 cm⁻¹ raised to that, which understates the entropy of what is loosely bound.", "°C": [200, 300, 400], "forward": {"rev-vdW-DF2_zero_point_change_to_the_top_eV": -0.03, "rev-vdW-DF2_prefactor_over_the_top_at_300_°C_per_s": "6.3e+12", "log10_rate_constant_per_s": {"rev-vdW-DF2": [-0.7, 1.6, 3.3], "r²SCAN+rVV10": [-1.5, 1.0, 2.8], "optB88-vdW": [-0.7, 1.7, 3.4], "RPBE": [0.2, 2.4, 4.0], "range": [1.7, 1.4, 1.2], "range_without_RPBE": [0.8, 0.7, 0.6]}}, "backward": {"rev-vdW-DF2_zero_point_change_to_the_top_eV": 0.03, "rev-vdW-DF2_prefactor_over_the_top_at_300_°C_per_s": "4.8e+12", "log10_rate_constant_per_s": {"rev-vdW-DF2": [2.7, 4.5, 5.7], "r²SCAN+rVV10": [1.8, 3.8, 5.1], "optB88-vdW": [3.4, 5.0, 6.2], "RPBE": [2.9, 4.6, 5.9], "range": [1.6, 1.2, 1.1], "range_without_RPBE": [1.6, 1.2, 1.1]}}}, "in_rev-vdW-DF2": {"apart": {"Ru(cyclo[CCHCHCHCHCH])(chd)*": "Ru to 1 Al and 2 Ru; C to 1 Al; C to 1 Ru (×4); C to 1 Al and 1 Ru", "Ru(chd)*": "Ru to 2 Al and 2 Ru", "cyclo[CCHCHCHCHCH]*": "C to 1 Al and 1 Ru (×3); H to 1 Ru; C to 1 Ru (×3)"}, "along_the_path": {"before": {"eV_against_the_top_on_the_structures_mesh": -0.83, "parting_Ru1–C16_Å": 2.02, "bonded": "Ru to 2 Al and 2 Ru; C to 1 Al and 1 Ru (×3); C to 1 Ru (×3)"}, "top": {"eV_against_the_top_on_the_structures_mesh": 0.0, "parting_Ru1–C16_Å": 3.21, "bonded": "Ru to 2 Al and 2 Ru; C to 1 Al and 1 Ru (×3); C to 1 Ru (×3)"}, "after": {"eV_against_the_top_on_the_structures_mesh": -0.54, "parting_Ru1–C16_Å": 4.37, "bonded": "Ru to 2 Al and 2 Ru; C to 1 Al and 1 Ru (×2); C to 1 Ru (×4)"}}, "at_the_top": {"bonds_to_the_slab_Å": {"Ru1–Ru(s)": [2.34, 2.63], "Ru1–Al(s)": [2.67, 3.04], "C16–Al(s)": [2.06], "C16–Ru(s)": [2.35], "C17–Ru(s)": [2.3], "C17–Al(s)": [2.44], "C19–Ru(s)": [2.16], "C21–Ru(s)": [2.38], "C21–Al(s)": [2.51], "C23–Ru(s)": [2.31], "C25–Ru(s)": [2.12]}, "own_bonds_Å": {"Ru1–C2": 2.2, "Ru1–C4": 2.14, "C2–C4": 1.43, "Ru1–C6": 2.19, "C4–C6": 1.44, "C6–C8": 1.51, "C8–C11": 1.54, "Ru1–C14": 2.31, "C2–C14": 1.42, "C11–C14": 1.51, "C16–C17": 1.5, "C17–C19": 1.43, "C19–C21": 1.43, "C21–C23": 1.48, "C16–C25": 1.44, "C23–C25": 1.43}, "bader_charge_e": -1.32, "bader_charges_e": {"Ru1": 0.02, "C2": -0.1, "C4": -0.12, "C6": -0.1, "C8": 0.05, "C11": 0.05, "C14": -0.1, "C16": -0.61, "C17": -0.2, "C19": -0.09, "C21": -0.21, "C23": -0.16, "C25": -0.09}, "work_function_eV": {"clean": 4.91, "with_it": 4.2}, "d_band_centre_of_the_bonded_atoms_when_clean_eV": -0.83, "largest_move_of_a_slab_atom_Å": 0.26, "wavenumbers_cm-1": "68i 46 57 64 106 125 132 146 155 156 237 259 269 311 354 365 399 422 510 513 532 541 575 576 615 756 765 778 784 800 807 832 841 853 858 876 882 893 899 949 969 986 995 1004 1058 1083 1097 1109 1128 1163 1178 1216 1251 1262 1299 1318 1329 1332 1364 1380 1398 1405 1406 1428 1448 2889 2902 2922 2944 2998 3020 3022 3033 3052 3072 3074 3080 3095", "structure_Å": "Ru1 0.00 0.00 1.86; C2 0.44 -0.57 3.94; H3 0.17 -1.58 4.24; C4 -0.56 0.46 3.87; H5 -1.59 0.26 4.16; C6 -0.13 1.68 3.25; H7 -0.91 2.43 3.05; C8 1.24 2.23 3.57; H9 1.50 3.02 2.85; H10 1.19 2.72 4.56; C11 2.31 1.12 3.55; H12 3.03 1.30 2.73; H13 2.90 1.13 4.49; C14 1.70 -0.26 3.39; H15 2.42 -1.07 3.27; C16 -0.21 -3.21 1.76; C17 -1.32 -4.18 2.01; H18 -2.30 -3.75 2.26; C19 -1.06 -5.53 2.38; H20 -1.80 -6.15 2.90; C21 0.27 -5.98 2.14; H22 0.52 -7.01 2.44; C23 1.39 -5.01 2.14; H24 2.34 -5.37 2.53; C25 1.10 -3.61 2.20; H26 1.83 -2.92 2.64; Al(s) -1.11 2.19 0.08; Al(s) 1.41 -1.31 0.01; Ru(s) 1.33 1.31 0.01; Ru(s) -1.27 -0.39 -0.07; Al(s) -1.13 -2.91 -0.07; Ru(s) 1.32 -3.89 0.11; Ru(s) -1.10 -5.61 0.22; Al(s) 1.34 -6.48 -0.08"}}, "notes": ["Whatever has over nine atoms other than H is in a wider cell than the rest. Each energy is taken against its own cell's clean slab."], "doubts": ["Some of these results are doubtful; see the notes after them."], "notes_on_the_results": {"doubts": ["Ru(cyclo[CCHCHCHCHCH])(chd)* has a ring that lies on the slab, and holds its Ru by only one carbon, so it's well on the way to splitting."]}, "run_times": ["a search for a fragment's poses with the learned potential PET-MAD (138 atoms): 1,396 s on 16 vCPUs (AMD EPYC).", "a search for a step's saddles with the learned potential PET-MAD (138 atoms): 2,143 s on 16 vCPUs (AMD EPYC).", "rev-vdW-DF2 search for a saddle and its ends in our DFT code, with the learned potential PET-MAD choosing the steps, 2 runs (138 atoms): 324 to 2,501 s each on 16 vCPUs (AMD EPYC).", "rev-vdW-DF2 relaxation of a slab in our DFT code (112 atoms): 59 s on 16 vCPUs (Intel Xeon).", "rev-vdW-DF2 single point on a slab in our DFT code, with a search for lower electronic states, 3 runs (112 to 138 atoms): 43 to 1,091 s each on 16 vCPUs (AMD EPYC, Intel Xeon).", "r²SCAN+rVV10 single point on a slab in our DFT code, with a search for lower electronic states, 2 runs (112 to 138 atoms): 177 to 278 s each on 16 vCPUs (AMD EPYC).", "optB88-vdW single point on a slab in our DFT code, with a search for lower electronic states, 2 runs (112 to 138 atoms): 126 to 302 s each on 16 vCPUs (Intel Xeon).", "RPBE single point on a slab in our DFT code, with a search for lower electronic states, 2 runs (112 to 138 atoms): 59 to 69 s each on 16 vCPUs (AMD EPYC).", "searches for saddles and their ends with a learned potential, and not DFT (138 atoms): 32 s on one shared H100.", "rev-vdW-DF2 force constants of an adsorbate by finite differences in our DFT code, 5 runs (138 atoms): 843 to 1,236 s each on 16 vCPUs (AMD EPYC)."]}